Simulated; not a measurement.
{"film": "amorphous In–Ga–Zn oxide (In:Ga:Zn = 2:1:3)", "defect": "one N in place of an O", "series": "N atoms in place of O in amorphous In–Ga–Zn oxide (In:Ga:Zn = 2:1:3), from site to site", "method": "Plane-wave PAW DFT in our DFT code, at the one k-point (¼, ¼, ¼) and at the film's own fixed lattice. r²SCAN found the structures, with the middle of a smooth cutoff at 330 eV in the searches and then at 540 eV. HSE06, DD-PBE0 and HISS are single points at those structures, at 510 eV. DD-PBE0 has 1/ε∞ = 0.26 of exact exchange, by the film's calculated ε∞, and HISS is a double range-separated hybrid. An even number of electrons was relaxed without spin, and then tested for a lower magnetic state in r²SCAN, but not in the hybrids. \"HSE06, relaxed\" is no single point, but has each structure converged again in HSE06. At each charge DFT relaxed starting structures about the site. Where a first round of those gave a form of the wanted sort, with an even number of electrons, a learned potential proposed more. The lowest form of that sort was taken, which needn't be the lowest in the cell. Where hops were searched, it then settled, step by step, into any lower minimum that it reaches with its charge kept, either over less than 0.2 eV or, if that minimum is no hop away, by a way no higher than its lowest hop. The film wasn't annealed about it. At −1 it's the ion N³⁻ at the chosen O's site, or within 2.5 Å of it. At 0 that N has one hole, and at +1 it's bonded to a neighbouring O, wherever the two then lie. A lone N with two holes, or one that is bonded to several O, wasn't searched. A single hole counts as trapped if two atoms have at least 0.45 of its spin in r²SCAN, by Hirshfeld's moments. r²SCAN tends to spread a hole, and to distort the film too little about it. It may find none where a hybrid would, and the hybrids' single points may bind one too weakly. That, or a missed form, would make the correlation energy U too low. A formation energy has the Fermi level at the same method's conduction edge, counts N from ½N₂ and O from ½O₂ at rest, and has Kumagai and Oba's correction for a charge's images. A level (q/q′) is the Fermi level at which those charges' lowest forms tie. Unless they say otherwise, levels are counted from the same method's conduction edge in the perfect cell, with its atoms at rest, so a positive one is in the band. The valence edge is that cell's highest filled level, and a level under it means that the holes would rather be in the band. Two charges' forms may lie at different places, and what is calculated from both then includes the energy of that move. The edges are from a 2×2×2 mesh through Γ. Electrons that spread over more than a quarter of the atoms are the band's, and give no value. Atoms' charges and spins, lengths and harmonic wavenumbers are r²SCAN's, the last with all but the defect's own atoms held. A free energy adds the ideal gases, those atoms' modes and an O₂'s spin states, less the chosen O's three modes for each O of the film that those atoms include or replace, and no other change in the film's vibrations or edges. To see whether the glass itself had relaxed, each of r²SCAN's forms was undone and relaxed, which can miss a gain. A form one hop away wasn't, and may include one. It's the end of a hop that was recorded, and others may end lower. In, Ga and Zn count as bonded to O, F or N within 2.65, 2.35 and 2.5 Å, and to Cl within 0.35 more. Two anions are bonded within 2.1 Å, or 2.3 with Cl. A metal's count of O leaves out an added O₂. Its bond to O is broken or made if it passes that length by 0.15 Å on both sides. Coordinates are in Å from the middle of the defect's anions, or from the O that has most of a lone hole, as are a form's distances to the chosen site and to other forms. The film's change leaves out any atom that is added or taken out, with its bonds.", "film's_making": "The film is modelled by 7 cubic, periodic and stoichiometric cells of 162 atoms, with no surface and no hydrogen of their own. A learned potential cooled each from a melt, at 10 K/ps from 1,900 to 700 K, at no pressure. 3 more of this film's cells were dropped for beginning to crystallise. r²SCAN relaxed the cells to zero pressure, though a cube keeps a shear stress of about 1 GPa, and aged them: it put a vacancy (neutral, and +2) or a proton at each O, or a hydride beside each metal atom, relaxed, undid that and relaxed again, and kept any form that was over 0.04 eV lower with no O–O or metal–metal bond. A wider search can still find lower ones. A sputtered or ALD film isn't made so, and its structure may differ.", "known_errors": "At 30 sites of ten such defects in three compositions, r²SCAN's search was repeated with up to twice the starts and other random shakes. Of their 55 forms, 51 kept their energy within 0.05 eV. The other four differed by 0.3 to 0.5 eV (20 to 35% of r²SCAN's mean gap), two each way, so a search can miss a lower form. In cells four times as large, relaxed again in r²SCAN at the lower cutoff and with no new search, 55 formation energies moved by 0.13 eV, and 39 levels by 0.12 (root mean squares; both about 9% of that gap). Those of charged added O, of two holes and of two trapped electrons moved by up to 0.5. At the same structures, 16 r²SCAN levels differed in VASP by 0.04 eV, and 47 formation energies by 0.08 (root mean squares; 3 and 6% of that gap). From each method's conduction edge, 27 two-electron levels of added O, and of N, F or Cl in an O's place, lay on average 0.60 eV higher in r²SCAN than in the RPA with G₀W₀'s edge, and 0.42 higher in HSE06 (20 and 14% of G₀W₀'s gap). DD-PBE0's and HISS's differed from the RPA's by 2 and 4% of it (root mean squares).", "lab_check": "No energy or level of this defect in an amorphous film was compared with a measurement, so those and their trends with composition are unchecked. In crystals, the enthalpies of making Zn₃N₂, GaN and InN from their metals' oxides and N₂, with O₂ given off, were compared with measured ones, at 298 K and with r²SCAN's harmonic modes. HSE06's were 8% too low (0.39 eV for each N; a root mean square), which misses our bar of 0.2 eV, DD-PBE0's 8%, r²SCAN's 6% and HISS's 3%. HSE06's changes between metals were off by 22% of the measured changes, within our bar of 50%. In crystalline ZnO, the (0/−1) level's depth under the conduction edge was compared with a measured optical threshold. HSE06's was 45% too shallow (0.95 eV), which misses our bar of 0.3 eV, r²SCAN's 72%, DD-PBE0's 30% and HISS's 27%, though a threshold can overstate a level's depth. There HSE06 puts most of the neutral form's hole on N, as is observed. The level's change between oxides is unchecked. HSE06's gap of amorphous InGaZnO₄ is 21% under measured ones, and DD-PBE0's and HISS's are 8 to 9% over.", "cell": {"atoms": "In24 Ga12 Zn36 O90", "side_Å": 12.63, "film's_density_g/cm³": 6.06}, "site": "cell 4, site 117 (In2Zn2), an O that was chosen at random, apart from its cell's others", "that_O_in_the_perfect_film": {"its_metals_(and_how_many_O_each_has)": "Zn at 1.94 Å (4 O), Zn at 1.97 Å (4 O), In at 2.12 Å (5 O), In at 2.27 Å (6 O)", "Bader_charge_e": -1.29, "electron's_potential_energy_over_the_mean_at_O_eV": -0.12, "atoms_within_3.5_Å_of_it_xyz": "O 0.00 0.00 0.00; Zn 0.80 -1.49 0.95; Zn 0.91 0.34 -1.71; In -1.82 0.00 1.08; In 0.81 1.88 0.99; O -0.53 -1.29 2.39; O 1.84 1.86 -0.93; O -0.85 1.43 2.30; O 1.95 0.51 2.25; O -0.48 1.11 -2.88; O 0.93 -1.30 -2.71; O 0.05 -3.15 0.04; O -2.94 1.19 -0.32; O -0.39 3.26 -0.11; In -1.70 2.49 -1.65"}, "cell's_gap_eV": {"r²SCAN": 1.13, "HSE06": 2.23, "DD-PBE0": 3.02, "HISS": 3.15, "HSE06, relaxed": 2.29}, "calculated_static_permittivity_in_the_correction": 14.4, "charges": [{"charge": "+1", "starting_structures": "33, of which 4 shared their charge with a band, or had no bond to hold it", "it_is": "N bonded to an O", "bonds": ["O–N at 1.500 Å"], "its_anions": [{"atom": "O", "its_metals_(and_how_many_O_each_has)": "Zn at 2.09 Å (4 O), In at 2.21 Å (6 O)", "Bader_charge_e": -0.86}, {"atom": "N", "its_metals_(and_how_many_O_each_has)": "Zn at 2.03 Å (3 O), In at 2.14 Å (4 O), In at 2.27 Å (5 O), Zn at 2.45 Å (4 O)", "Bader_charge_e": -0.9}], "from_the_chosen_site_Å": 0.99, "film's_change": {"furthest_move": "O by 1.43 Å", "move_over_0.5_Å": "1 O and 2 Zn", "bonds_broken": "1 In–O and 2 Zn–O", "bonds_made": "3 Zn–O"}, "atoms_within_3.5_Å_xyz": "O -0.15 0.23 -0.70; N 0.15 -0.23 0.70; Zn 1.89 -0.06 -1.01; In -1.59 -0.35 1.94; In -1.37 2.06 -0.61; In 1.10 1.51 1.82; Zn 1.03 -1.83 1.58; O 2.28 1.53 -0.03; O 1.41 -1.70 -1.87; O -2.78 0.89 0.61; O 0.00 3.00 0.77; Zn -0.33 -1.59 -2.78; O -0.59 1.07 3.17; Zn 1.35 3.10 -0.77", "its_own_atoms'_wavenumbers_cm⁻¹": [806, 539, 464, 420, 311, 281], "highest_filled_Kohn–Sham_level,_where_it's_over_the_valence_edge_and_lies_at_the_defect,_from_the_conduction_edge_eV": {"r²SCAN": -0.6, "HSE06": -1.55, "DD-PBE0": -2.33, "HISS": -2.4, "HSE06, relaxed": -1.46}, "formation_energy_eV": {"r²SCAN": 5.58, "HSE06": 5.63, "DD-PBE0": 6.0, "HISS": 6.25, "HSE06, relaxed": 5.67}, "of_which_the_images'_correction_in_r²SCAN_eV": 0.07, "to_add_for_a_free_energy_eV": {"against": "1 bar of N₂ and 0.2 bar of O₂"}}, {"charge": "0", "starting_structures": "8, of which 1 shared their charge with a band, or had no bond to hold it", "its_anions": [{"atom": "N", "its_metals_(and_how_many_O_each_has)": "Zn at 1.92 Å (3 O), Zn at 1.99 Å (3 O), In at 2.13 Å (4 O), In at 2.36 Å (5 O)", "Bader_charge_e": -1.21, "spin": 0.64}], "atoms_with_at_least_0.1_of_the_hole's_spin": [{"atom": "N", "its_metals_(and_how_many_O_each_has)": "Zn at 1.92 Å (3 O), Zn at 1.99 Å (3 O), In at 2.13 Å (4 O), In at 2.36 Å (5 O)", "Bader_charge_e": -1.21, "spin": 0.64, "is_the_defect's_own_atom": true}], "from_the_chosen_site_Å": 0.1, "film's_change": {"furthest_move": "Zn by 0.42 Å", "bonds_broken": "1 Zn–O", "bonds_made": "1 Zn–O"}, "atoms_within_3.5_Å_xyz": "N 0.00 0.00 0.00; Zn 0.77 -1.48 0.96; Zn 0.98 0.44 -1.68; In -1.85 0.03 1.05; In 0.82 1.97 1.00; O -0.52 -1.27 2.45; O -0.87 1.47 2.27; O 1.87 1.99 -0.91; O 1.92 0.59 2.27; O 0.91 -1.21 -2.64; O -0.47 1.18 -2.83; O 0.05 -3.17 0.08; O -3.01 1.29 -0.30; O -0.40 3.34 -0.09; In -1.72 2.54 -1.61; Zn 0.66 -2.91 -1.78", "formation_energy_eV": {"r²SCAN": 4.72, "HSE06": 4.87, "DD-PBE0": 4.88, "HISS": 5.0, "HSE06, relaxed": 4.86}}, {"charge": "−1", "starting_structures": "25", "it_is": "a nitride ion", "its_anions": [{"atom": "N", "its_metals_(and_how_many_O_each_has)": "Zn at 1.89 Å (3 O), Zn at 1.91 Å (3 O), In at 2.05 Å (3 O), In at 2.20 Å (5 O)", "Bader_charge_e": -1.52}], "from_the_chosen_site_Å": 0.12, "film's_change": {"furthest_move": "O by 0.63 Å", "move_over_0.5_Å": "1 O", "bonds_broken": "1 In–O", "bonds_made": "1 In–O"}, "atoms_within_3.5_Å_xyz": "N 0.00 0.00 0.00; Zn 0.74 -1.47 0.94; Zn 0.77 0.35 -1.72; In -1.87 0.11 0.85; In 0.76 1.84 0.92; O 1.81 1.92 -1.05; O -0.94 1.38 2.31; O 1.97 0.59 2.29; O -0.23 -1.57 2.71; O 0.03 -3.17 0.00; O 0.88 -1.25 -2.82; O -0.52 1.19 -2.98; O -0.44 3.30 -0.17; O -3.04 1.34 -0.44; Zn 0.64 -2.89 -1.86", "its_own_atoms'_wavenumbers_cm⁻¹": [713, 585, 439], "highest_filled_Kohn–Sham_level,_where_it's_over_the_valence_edge_and_lies_at_the_defect,_from_the_conduction_edge_eV": {"r²SCAN": -0.59, "HSE06": -1.55, "DD-PBE0": -2.32, "HISS": -2.34, "HSE06, relaxed": -1.62}, "formation_energy_eV": {"r²SCAN": 4.26, "HSE06": 4.06, "DD-PBE0": 3.74, "HISS": 3.89, "HSE06, relaxed": 4.03}, "of_which_the_images'_correction_in_r²SCAN_eV": 0.1, "to_add_for_a_free_energy_eV": {"against": "1 bar of N₂ and 0.2 bar of O₂", "100 °C": -0.05}}], "between_the_charges'_forms_in_r²SCAN_Å": {"+1 and 0": 1.0, "+1 and −1": 1.1, "0 and −1": 0.1}, "levels_from_the_conduction_edge_eV": {"(+1/−1)": {"r²SCAN": -0.66, "HSE06": -0.79, "DD-PBE0": -1.13, "HISS": -1.18, "HSE06, relaxed": -0.82}, "(+1/0)": {"r²SCAN": -0.85, "HSE06": -0.76, "DD-PBE0": -1.12, "HISS": -1.25, "HSE06, relaxed": -0.81}, "(0/−1)": {"r²SCAN": -0.46, "HSE06": -0.81, "DD-PBE0": -1.15, "HISS": -1.12, "HSE06, relaxed": -0.84}}, "those_levels_over_the_valence_edge_eV": {"(+1/−1)": {"r²SCAN": 0.48, "HSE06": 1.44, "DD-PBE0": 1.88, "HISS": 1.97, "HSE06, relaxed": 1.47}, "(+1/0)": {"r²SCAN": 0.28, "HSE06": 1.46, "DD-PBE0": 1.9, "HISS": 1.9, "HSE06, relaxed": 1.48}, "(0/−1)": {"r²SCAN": 0.67, "HSE06": 1.42, "DD-PBE0": 1.87, "HISS": 2.03, "HSE06, relaxed": 1.46}}, "correlation_energy_U,_the_second_electron's_level_less_the_first's_eV": {"r²SCAN": 0.39, "HSE06": -0.05, "DD-PBE0": -0.03, "HISS": 0.13, "HSE06, relaxed": -0.02}, "stablest_of_these_charges_at_the_conduction_edge,_before_any_hop": {"r²SCAN": "−1", "HSE06": "−1", "DD-PBE0": "−1", "HISS": "−1", "HSE06, relaxed": "−1"}, "those_methods_agree_on_it": true, "formation_energy_of_this_site's_bare_vacancy,_before_any_settling_elsewhere,_by_charge_eV": {"+2": {"r²SCAN": 2.72, "HSE06": 2.93, "DD-PBE0": 3.65, "HISS": 4.08, "HSE06, relaxed": 3.08}, "0": {"r²SCAN": 3.5, "HSE06": 3.25, "DD-PBE0": 3.29, "HISS": 3.75, "HSE06, relaxed": 3.27}}, "energy_of_filling_it_from_½N₂,_with_electrons_at_the_conduction_edge_eV": {"from charge 0 to −1": {"r²SCAN": 0.77, "HSE06": 0.81, "DD-PBE0": 0.45, "HISS": 0.13, "HSE06, relaxed": 0.76}, "from charge +2 to −1": {"r²SCAN": 1.54, "HSE06": 1.13, "DD-PBE0": 0.09, "HISS": -0.19, "HSE06, relaxed": 0.95}}, "note_on_the_runs": "A run of rough relaxations has up to four, with the time of all and the steps of the longest.", "run_times": ["rough r²SCAN relaxations of a search, in our DFT code, 27 runs (162 atoms): 72 to 2,303 s each on 4 vCPUs (AMD EPYC, Intel Xeon).", "relaxations with a learned potential, and not DFT, 2 runs (162 atoms): 5 to 7 s each on one shared H100.", "r²SCAN relaxation and single point, in our DFT code, 6 runs (162 atoms): 228 to 388 s each on 8 vCPUs (AMD EPYC, Intel Xeon).", "single points in HSE06, DD-PBE0, HISS, with the search for lower states, in our DFT code, 3 runs (162 atoms): 39 to 119 s each on one H100.", "HSE06 relaxation and single point, in our DFT code, 3 runs (162 atoms): 27 to 64 s each on one H100.", "r²SCAN force constants by finite differences, in our DFT code, 3 runs (162 atoms): 204 to 755 s each on 8 vCPUs (AMD EPYC).", "the molecule N₂ in each method, with its modes, in our DFT code (2 atoms): 130 s on 8 vCPUs (AMD EPYC).", "the molecule O₂ in each method, in our DFT code (2 atoms): 46 s on one H200.", "rough r²SCAN relaxations of a search, in our DFT code (162 atoms): 7 s on one H200.", "r²SCAN relaxation and single point, in our DFT code (162 atoms): 18 s on one H200.", "single points in HSE06, DD-PBE0, HISS, with the search for lower states, in our DFT code (162 atoms): 35 s on one H200.", "HSE06 relaxation and single point, in our DFT code (162 atoms): 26 s on one H200.", "single points in r²SCAN, HSE06, DD-PBE0, HISS, with the search for lower states, in our DFT code (162 atoms): 97 s on one H200.", "single points in HSE06, with the search for lower states, in our DFT code (162 atoms): 31 s on one H200."]}